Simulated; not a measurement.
{"formula": "Cs2RbSrBr5", "space_group": "Immm", "property": "refractive index and optical absorption", "method": {"name": "r²SCAN+rVV10 by independent particles, moved to HSE06's gap, without excitons, local fields, phonons or spin–orbit coupling", "program": "dft", "known_error": "In our tests on 54 crystals with direct gaps over 1.2 eV, it missed the refractive index measured below the gap by 3% on average, while Abbe numbers were about a quarter too high, and absorption near the edge was often only half the measured."}, "notes": ["The onsets rest on HSE06's gap, which is too narrow in such halides, and leave out excitons, which lower a real edge and so take back part of that error. In our tests on five, that gap lay from 1.5 eV under the measured edge of absorption to 0.3 above it.", "The remaining notes are on the crystal's structure and ground state.", "The gap of a halide in r²SCAN+rVV10 is typically 25 to 35% too narrow, by our tests."], "caution": "Some of these results are doubtful; see the notes after them.", "structure": {"cell": {"a": 5.738, "b": 8.081, "c": 17.344}, "sites": [["Cs", "4i", 0, 0, 0.2949], ["Rb", "2b", 0, 0.5, 0.5], ["Sr", "2d", 0.5, 0, 0.5], ["Br", "2c", 0.5, 0.5, 0], ["Br", "8l", 0, 0.2427, 0.1252]], "relaxed_in": "r²SCAN+rVV10", "starting_structure": "a calculated one from the Alexandria database"}, "values": {"refractive_index_at_long_wavelengths": 1.62, "electronic_permittivity": 2.63, "refractive_index_at_589_nm": 1.65, "refractive_index_at_589_nm_by_polarisation": {"along a": 1.65, "along b": 1.64, "along c": 1.66}, "birefringence_at_long_wavelengths": 0.02, "birefringence_at_589_nm": 0.021, "abbe_number": 35, "onset_of_direct_absorption_at_1_per_μm_eV": 5.17, "onset_above_band_gap_eV": 0.34, "onset_of_direct_absorption_at_10_per_μm_eV": 6.34, "direct_absorption_at_589_nm_per_μm": 0, "efficiency_of_an_ideal_solar_cell_0.5_μm_thick_by_direct_absorption_percent": 0.0}, "ground_state": {"method": "r²SCAN+rVV10", "program": "dft", "energy_above_hull_meV_per_atom": 87, "magnetic_order": "none"}, "notes_on_the_results": {"notes": ["Every transition is moved up by 0.65 eV, which makes the least direct gap 4.82 eV, as in HSE06. That is also its band gap.", "The transition across r²SCAN+rVV10's least direct gap, at Γ, is weak: its Kane energy 2|p|²/m is 0.90 eV, as a mean over polarisations (0.00 along a, 2.7 along b and 0.00 along c). That is summed over the 2 transitions within about 0.03 eV of the lowest. The first transition at that point whose mean Kane energy is 1 eV or more lies 0.45 eV higher.", "Direct absorption that is under 1 per μm, but can still matter in a thick piece, begins at the least direct gap of 4.82 eV.", "Some polarisation reaches 1 per μm at 4.86 eV, and at 5.43 eV all of them do, a spread of 0.58 eV. By axis, it is first reached at 5.43 eV along a, 4.86 eV along b and 5.28 eV along c.", "Up to 12 eV, the mean ε₂, smoothed by 0.1 eV, has peaks of 3.3 at 8.0 eV and 3.4 at 9.8 eV.", "Spin–orbit coupling, which is left out, narrows the band gap by 0.07 eV, and may move the onsets by as much."]}, "run_times": {"this_property": ["HSE06 single point with band energies (9 atoms, 16 k-points, bands at 3 k-points): 12 s on 16 vCPUs (Intel Xeon).", "r²SCAN+rVV10 single point with independent-particle optics (9 atoms, 48 k-points, 108 bands, k·p interpolation between the k-points): 2.0 min on 4 vCPUs (Intel Xeon).", "r²SCAN+rVV10 single point with independent-particle optics (9 atoms, 48 k-points, 1 k-point for the optics, 35 empty bands): 49 s on 4 vCPUs (Intel Xeon).", "Together these used 15 vCPU-minutes."]}}